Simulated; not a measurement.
{"title": "GeH₃* + H* → GeH₂* + H₂(g), at neighbouring atoms of two dimers in one row (Si–GeH₃ and Si–H) on otherwise H-covered Si(001)-2×1", "sort": "elimination from an adsorbed fragment", "process": "epitaxy on Si from the vapour, or its doping, pretreatment or contamination", "equation": "GeH₃* + H* → GeH₂* + H₂(g)", "surface": "H-covered Si(001)-2×1: rows of dimers, eight to a cell. Each dangling bond bears H, except at the reacting site. The site is neighbouring atoms of two dimers in one row (Si and Si), of which the first bears GeH₃ and the second H. In the equation, * marks a group on the surface.", "series": [{"series": "elimination from an adsorbed fragment, as the reaction changes (crystal: Si; face: (001)-2×1; cover of the other sites: H; site: neighbouring atoms of two dimers in one row)", "what_changes": "the reaction", "here": "GeH₃* + H* → GeH₂* + H₂(g), at neighbouring atoms of two dimers in one row (Si–GeH₃ and Si–H)"}, {"series": "elimination from an adsorbed fragment, as the site changes (reaction: GeH₃* + H* → GeH₂* + H₂(g); crystal: Si; face: (001)-2×1; cover of the other sites: H)", "what_changes": "the site", "here": "at neighbouring atoms of two dimers in one row (Si–GeH₃ and Si–H)"}, {"series": "elimination from an adsorbed fragment, as the crystal changes (reaction: GeH₃* + H* → GeH₂* + H₂(g); face: (001)-2×1; cover of the other sites: H; site: neighbouring atoms of two dimers in one row)", "what_changes": "the crystal", "here": "Si, at neighbouring atoms of two dimers in one row (Si–GeH₃ and Si–H)"}, {"series": "elimination from an adsorbed fragment, as the site's atoms change (reaction: GeH₃* + H* → GeH₂* + H₂(g); crystal: Si; face: (001)-2×1; cover of the other sites: H; site: neighbouring atoms of two dimers in one row)", "what_changes": "the site's atoms", "here": "at neighbouring atoms of two dimers in one row (Si–GeH₃ and Si–H)"}], "method": {"slab": "The slab has 7 atomic layers, and was built at the bulk's r²SCAN+rVV10 lattice constants. Its lowest two layers are held, as is the underside's ending of H. The top's reconstruction and cover were chosen, and weren't tested against others. For this record DFT relaxed all but the 64 held atoms of the slab's 163 (GeSi₁₁₂H₅₀), in a periodic cell of 15.37 by 15.37 Å at 90° (2.36 nm²) that is 25 Å high.", "dft": "Plane-wave PAW DFT in our DFT code, with a cutoff of 510 eV (around which the plane waves fade out), the single k-point (0.25, 0.25), Gaussian smearing of 0.02 eV and a dipole correction. Each gas is one molecule in a box, at the same cutoff. Structures were converged on r²SCAN+rVV10's own forces, to 0.03 eV/Å unless a doubt says otherwise, by our optimiser, in which a learned potential only chooses the next point. Each energy is then a single point with a search for lower electronic states, magnetic ones included. The values in HSE06-D3(BJ), rev-vdW-DF2, RPBE and ωB97M-V are such single points on r²SCAN+rVV10's structures, and not those methods' own minima or saddles. RPBE has no dispersion term, so can put a state that dispersion binds, as it does a large adsorbed molecule, far too high.", "search": "Paths were searched with the potential PET-MAD (PET-MAD-S 1.6, learned from r²SCAN without spin), with D3(BJ) added. From 6 choices of reacting atoms it relaxed 97 poses with the bonds half made, tried to climb from 4 of them to saddles, and drove the bonds from 10 other starts, and found 11 paths, repeats included. The choices were of these sorts: the group's H leaves with the other site's H; the group's H leaves with the other site's H, and its Ge atom bonds to that site. 3 of the lowest paths were then tried in DFT. The record gives one that runs downhill from the gas if there is one, and otherwise the lowest, preferring those without side reactions. Each saddle has a negative curvature in DFT, and was followed down on both sides. A lower path, or another reaction altogether, may exist.", "clusters": "A value “on a cluster” is the slab's in ωB97M-V, plus the named method's less ωB97M-V's on H14GeSi5, which is cut from each structure around the reacting atoms, with H on its 9 cut bonds. A gas is its own cluster. Those runs are our DFT code's, all-electron and scalar-relativistic, with the functionals in x2c-TZVPPall with added diffuse functions, and with no counterpoise correction. CCSD(T) is on restricted Hartree–Fock orbitals, with a frozen core and frozen natural orbitals, in x2c-TZVPPall, and MP2 adds the step to x2c-QZVPPall with diffuse functions, without extrapolating. Whatever the cluster leaves out, such as most of a molecule's binding by dispersion, stays the hybrid's. As a test of the cut, the change from r²SCAN+rVV10 to ωB97M-V in the barrier differs by 0.08 eV between cluster and slab, or 3% of that value.", "zero_point_terms": "They are harmonic, from the vibrations of 11 atoms at and around the reacting bonds, with all the others held. Each is for r²SCAN+rVV10's own states, and needn't suit a method whose value is between others.", "warnings": "The optimiser's points go through the program's interface for dynamics, which can warn of a trajectory's energy whenever the search jumps to an unrelated structure. A real change of electronic state at a given structure shows against its single point, and is then listed as a doubt."}, "known_errors": ["This sort of step hasn't been checked against measurements. Where 17 of our saddles' energies from the gas were set against experiments, mostly for small molecules on silicon and metals, r²SCAN+rVV10 was off by 0.38 eV on average (70% of their mean size), and too low in 16. On the same structures the error was 0.30 eV (55%) in rev-vdW-DF2, 0.28 eV (51%) in RPBE.", "In 94 random steps of this kind, a second search with two to four times the tries found a path more than 0.1 eV lower, or one with no barrier, in 6, where barriers averaged 1.0 eV. Six slower ones hadn't ended, and neither search can find a mechanism that wasn't among its routes.", "On our structures, mostly of non-metals, VASP's single points repeated 133 of r²SCAN+rVV10's barriers to 0.008 eV on average (1% of their mean size), and 159 reaction energies to 0.012 eV (1%). A finer k-mesh moved such values by under 0.01 eV on average (under 1%), and by 0.17 eV at most.", "Energies are electronic ones, extrapolated to no smearing, with no zero-point, thermal or entropy terms and no spin–orbit coupling. They hold for this slab and coverage, and the slab's size wasn't varied for this case."], "reacting_bonds": {"site_and_mechanism": "the group's H leaves with the other site's H", "bonds_to_form": ["H162–H159"], "bonds_to_break": ["Ge160–H162", "Si15–H159"]}, "outcome": "One saddle was found on the path.", "values": [{"quantity": "barrier", "definition": "The energy of the saddle less that of the surface before the step.", "eV": {"r²SCAN+rVV10": 2.83, "CCSD(T) on a cluster": 3.18, "HSE06-D3(BJ)": 2.84, "rev-vdW-DF2": 2.61, "RPBE": 2.71, "ωB97M-V": 3.11}, "agreement": "The slab's 4 methods with dispersion span 0.50 eV, or 18% of r²SCAN+rVV10's value.", "zero_point_term_to_add_eV": {"r²SCAN+rVV10": -0.11}}, {"quantity": "reverse barrier", "definition": "The energy of the saddle less that of the path's end.", "eV": {"r²SCAN+rVV10": 1.76, "CCSD(T) on a cluster": 2.01, "HSE06-D3(BJ)": 1.76, "rev-vdW-DF2": 1.71, "RPBE": 1.75, "ωB97M-V": 1.92}, "agreement": "The slab's 4 methods with dispersion span 0.21 eV, or 12% of r²SCAN+rVV10's value.", "zero_point_term_to_add_eV": {"r²SCAN+rVV10": 0.0}}, {"quantity": "reaction energy", "definition": "The energy of the products apart less that of the surface before the step. It's negative where the step releases energy. The surface after was relaxed from this path's end, and may not be in its lowest form.", "eV": {"r²SCAN+rVV10": 1.12, "CCSD(T) on a cluster": 1.24, "HSE06-D3(BJ)": 1.16, "rev-vdW-DF2": 0.97, "RPBE": 0.9, "ωB97M-V": 1.28}, "agreement": "The slab's 4 methods with dispersion agree on the sign, and span 0.31 eV, or 28% of r²SCAN+rVV10's value. RPBE, without dispersion, has the same sign as r²SCAN+rVV10.", "zero_point_term_to_add_eV": {"r²SCAN+rVV10": -0.15}}, {"quantity": "reaction energy before anything leaves", "definition": "The energy of the path's end less that of the surface before the step.", "eV": {"r²SCAN+rVV10": 1.07, "CCSD(T) on a cluster": 1.16, "HSE06-D3(BJ)": 1.08, "rev-vdW-DF2": 0.9, "RPBE": 0.95, "ωB97M-V": 1.19}, "agreement": "The slab's 4 methods with dispersion agree on the sign, and span 0.29 eV, or 27% of r²SCAN+rVV10's value. RPBE, without dispersion, has the same sign as r²SCAN+rVV10.", "zero_point_term_to_add_eV": {"r²SCAN+rVV10": -0.11}}, {"quantity": "desorption energy of what leaves", "definition": "The energy of the products apart less that of the path's end. It includes the surface's relaxation afterwards, and no barrier to it was searched for.", "eV": {"r²SCAN+rVV10": 0.05, "CCSD(T) on a cluster": 0.08, "HSE06-D3(BJ)": 0.08, "rev-vdW-DF2": 0.06, "RPBE": -0.06, "ωB97M-V": 0.09}, "agreement": "The slab's 4 methods with dispersion agree on the sign, and span 0.04 eV. RPBE, without dispersion, has the opposite sign to r²SCAN+rVV10.", "zero_point_term_to_add_eV": {"r²SCAN+rVV10": -0.04}}], "rate_constants": {"about": "log₁₀ of rates in s⁻¹ over one saddle at one site, by harmonic transition-state theory. Each takes its method's energies, and r²SCAN+rVV10's quantum vibrations of the atoms that the zero-point terms cover, with those under 50 cm⁻¹ raised to that. The spread is that of the methods with dispersion. It isn't the whole error, since tunnelling, other paths, anharmonic motion and the other atoms' entropy are left out. None is given where a barrier is too low for the theory, or from a molecule that the method binds by under 3kT. They haven't been checked against measurements, and aren't rates of growth or etching.", "tables": [{"of": "From the surface before the step over the saddle.", "rates": [{"celsius": 400, "log10_per_second": {"r²SCAN+rVV10": -7.6, "CCSD(T) on a cluster": -10.2, "HSE06-D3(BJ)": -7.7, "rev-vdW-DF2": -6.0, "RPBE": -6.7, "ωB97M-V": -9.8}, "spread_in_decades": 4.2}, {"celsius": 600, "log10_per_second": {"r²SCAN+rVV10": -2.8, "CCSD(T) on a cluster": -4.9, "HSE06-D3(BJ)": -2.9, "rev-vdW-DF2": -1.6, "RPBE": -2.2, "ωB97M-V": -4.5}, "spread_in_decades": 3.3}, {"celsius": 800, "log10_per_second": {"r²SCAN+rVV10": 0.1, "CCSD(T) on a cluster": -1.5, "HSE06-D3(BJ)": 0.1, "rev-vdW-DF2": 1.2, "RPBE": 0.7, "ωB97M-V": -1.2}, "spread_in_decades": 2.7}, {"celsius": 1000, "log10_per_second": {"r²SCAN+rVV10": 2.2, "CCSD(T) on a cluster": 0.8, "HSE06-D3(BJ)": 2.2, "rev-vdW-DF2": 3.1, "RPBE": 2.7, "ωB97M-V": 1.1}, "spread_in_decades": 2.3}]}]}, "notes": ["Where two minima follow each other on the path, the saddle between them wasn't located. They can differ in conformation or in bonding."], "states": {"about": "All of these are r²SCAN+rVV10's, unless a key names another method. An atom's number is its place in the cell, and a bonded neighbour is any atom within about 1.3 times the sum of the covalent radii, which at a saddle can be a mere contact. Energies count from the surface before the step, with any arriving gas far away. An imaginary wavenumber is from DFT's curvature along a direction that the optimiser's model gave, so its size is a lower limit. Stiff vibrations are the harmonic ones above 1300 cm⁻¹, of the atoms around the reacting bonds alone. Bader's charges are left out where their basins were doubtful, and on a slab with covalent bonds between like atoms, where their signs can mislead. Löwdin's are on another scale, and are too positive by the electrons that their orbitals miss, as their mean shows. A slab's gap and edges are those of the whole thin slab at its k-points, surface states and underside included, so they aren't the material's own. Those points omit Γ, so they can overstate even the slab's gap, and serve only to compare states. Where a molecule has no bound empty level, its LUMO is a state of its box. The dipole is the whole cell's, and is positive where its positive end is on top.", "in_order": [{"state": "the surface before the step", "is": "a minimum", "energy_eV": 0.0, "lengths_Å": {"H162–H159": 5.34, "Ge160–H162": 1.53, "Si15–H159": 1.49}, "stiff_vibrations_per_cm": [2119, 2133, 2134, 2154, 2160], "bonded_neighbours_Å": {"Si15": "H159 1.49, Si31 2.36, Si27 2.36, Si16 2.41", "H159": "Si15 1.49", "Ge160": "H163 1.53, H162 1.53, H161 1.53, Si11 2.37", "H162": "Ge160 1.53"}, "loewdin_charges_e": {"Si15": 0.15, "H159": -0.05, "Ge160": 0.25, "H162": -0.03, "mean of all atoms": 0.04}, "gap_eV": {"r²SCAN+rVV10": 1.97, "HSE06-D3(BJ)": 2.43}, "band_edges_from_the_vacuum_eV": {"r²SCAN+rVV10": {"highest_filled": -5.38, "lowest_empty": -3.4}, "HSE06-D3(BJ)": {"highest_filled": -5.63, "lowest_empty": -3.2}}, "dipole_e_Å": 0.2}, {"state": "the path's start", "is": "a minimum", "energy_eV": 0.0, "lengths_Å": {"H162–H159": 3.09, "Ge160–H162": 1.53, "Si15–H159": 1.49}}, {"state": "the saddle", "is": "a saddle", "energy_eV": 2.83, "lengths_Å": {"H162–H159": 0.86, "Ge160–H162": 2.36, "Si15–H159": 1.82}, "angles_deg": {"Ge160–H162–H159": 171, "Si15–H159–H162": 76}, "imaginary_wavenumber_per_cm": 839, "stiff_vibrations_per_cm": [1932, 1981, 2166, 2565], "bonded_neighbours_Å": {"Si15": "H162 1.81, H159 1.82, Si27 2.37, Si31 2.39, Si16 2.40", "H159": "H162 0.86, Si15 1.82", "Ge160": "H161 1.55, H163 1.57, Si11 2.39", "H162": "H159 0.86, Si15 1.81"}, "loewdin_charges_e": {"Si15": 0.29, "H159": 0.05, "Ge160": -0.12, "H162": 0.13, "mean of all atoms": 0.04}, "gap_eV": {"r²SCAN+rVV10": 1.51, "HSE06-D3(BJ)": 1.89}, "dipole_e_Å": 0.07}, {"state": "intermediate 1", "is": "a minimum", "energy_eV": 1.08, "lengths_Å": {"H162–H159": 0.74, "Ge160–H162": 3.76, "Si15–H159": 3.7}, "other_bonds_since_the_reactants": "Si15–Ge160 formed"}, {"state": "the path's end", "is": "a minimum", "energy_eV": 1.07, "lengths_Å": {"H162–H159": 0.74, "Ge160–H162": 3.73, "Si15–H159": 4.07}, "stiff_vibrations_per_cm": [2048, 2073, 2153, 4387], "bonded_neighbours_Å": {"Si15": "Si27 2.34, Si16 2.41, Si31 2.41, Ge160 2.47", "H159": "H162 0.74", "Ge160": "H161 1.54, H163 1.54, Si15 2.47, Si11 2.47", "H162": "H159 0.74"}, "loewdin_charges_e": {"Si15": 0.02, "H159": 0.04, "Ge160": 0.19, "H162": 0.02, "mean of all atoms": 0.04}, "gap_eV": {"r²SCAN+rVV10": 1.95, "HSE06-D3(BJ)": 2.4}, "dipole_e_Å": 0.24, "other_bonds_since_the_reactants": "Si15–Ge160 formed"}, {"state": "the surface after the step", "is": "a minimum", "stiff_vibrations_per_cm": [2047, 2073, 2153], "bonded_neighbours_Å": {"Si15": "Si27 2.35, Si16 2.41, Si31 2.41, Ge160 2.47", "Ge160": "H161 1.54, H163 1.54, Si11 2.47, Si15 2.47"}, "loewdin_charges_e": {"Si15": 0.02, "Ge160": 0.2, "mean of all atoms": 0.04}, "gap_eV": {"r²SCAN+rVV10": 1.95, "HSE06-D3(BJ)": 2.4}, "band_edges_from_the_vacuum_eV": {"r²SCAN+rVV10": {"highest_filled": -5.33, "lowest_empty": -3.38}, "HSE06-D3(BJ)": {"highest_filled": -5.57, "lowest_empty": -3.17}}, "dipole_e_Å": 0.24, "other_bonds_since_the_reactants": "Si15–Ge160 formed"}, {"state": "the leaving gas", "is": "a molecule of H₂", "lengths_Å": {"H162–H159": 0.74}, "stiff_vibrations_per_cm": [4433], "bonded_neighbours_Å": {"H159": "H162 0.74", "H162": "H159 0.74"}, "loewdin_charges_e": {"H159": 0.04, "H162": 0.04, "mean of all atoms": 0.04}, "homo_lumo_gap_eV": {"r²SCAN+rVV10": 10.91, "HSE06-D3(BJ)": 11.49}}]}, "structures": {"about": "Positions in Å of the reacting groups and the atoms that hold them, with the vacuum along +z. The slab is periodic in its plane, so two bonded atoms may be printed a cell apart. The minima and saddles are r²SCAN+rVV10's.", "the path's start": "Si11 8.41 7.69 15.00; Si15 8.40 11.53 14.99; Si16 10.81 11.53 14.99; Si27 7.80 9.61 13.77; Si31 7.80 13.45 13.77; H159 7.86 11.53 16.38; Ge160 7.68 7.68 17.26; H161 8.21 6.44 17.97; H162 8.21 8.91 17.98; H163 6.15 7.68 17.35", "the saddle": "Si11 8.40 7.74 15.07; Si15 8.47 11.42 14.87; Si16 10.86 11.51 14.99; Si27 7.79 9.51 13.65; Si31 7.78 13.43 13.78; H159 8.12 12.27 16.44; Ge160 7.76 9.12 16.92; H161 7.82 8.37 18.29; H162 8.08 11.44 16.64; H163 6.23 9.21 16.65", "the path's end": "Si11 8.40 7.89 14.97; Si15 8.41 11.33 14.97; Si16 10.81 11.48 14.96; Si27 7.87 9.61 13.46; Si31 7.77 13.38 13.89; H159 5.68 13.59 16.97; Ge160 7.67 9.61 16.59; H161 8.18 9.61 18.04; H162 6.06 12.96 16.84; H163 6.13 9.62 16.63"}, "run_times": ["relaxations with the learned potential PET-MAD and D3(BJ) (163 atoms): 34 s on 8 vCPUs (AMD EPYC).", "search for the step's paths with the learned potential PET-MAD and D3(BJ) (163 atoms): 2,413 s on 16 vCPUs (AMD EPYC).", "r²SCAN+rVV10 relaxation in our DFT code, with the learned potential PET-MAD choosing the steps, 2 runs (161 to 163 atoms): 49 to 73 s each on 16 vCPUs (AMD EPYC).", "r²SCAN+rVV10 single point in our DFT code, with a search for lower electronic states, 7 runs (161 to 163 atoms): 95 to 324 s each on 16 vCPUs (AMD EPYC, Intel Xeon).", "r²SCAN+rVV10 search for saddles and their ends in our DFT code, with the learned potential PET-MAD choosing the steps (163 atoms): 3,705 s on 16 vCPUs (AMD EPYC).", "r²SCAN+rVV10 relaxation of a molecule in our DFT code, with the learned potential PET-MAD choosing the steps (2 atoms): 22 s on 8 vCPUs (AMD EPYC).", "r²SCAN+rVV10 single point of a molecule in our DFT code, with a search for lower electronic states (2 atoms): 22 s on 8 vCPUs (AMD EPYC).", "rev-vdW-DF2 single point of a molecule in our DFT code, with a search for lower electronic states (2 atoms): 10 s on 8 vCPUs (AMD EPYC).", "RPBE single point of a molecule in our DFT code, with a search for lower electronic states (2 atoms): 9 s on 8 vCPUs (AMD EPYC).", "HSE06-D3(BJ) single point of a molecule in our DFT code, with a search for lower electronic states (2 atoms): 13 s on 8 vCPUs (AMD EPYC).", "ωB97M-V single point of a molecule in our DFT code, with a search for lower electronic states (2 atoms): 43 s on 8 vCPUs (AMD EPYC).", "rev-vdW-DF2 single point in our DFT code, with a search for lower electronic states (163 atoms): 108 s on 16 vCPUs (AMD EPYC).", "RPBE single point in our DFT code, with a search for lower electronic states (163 atoms): 56 s on 16 vCPUs (AMD EPYC).", "HSE06-D3(BJ) single point in our DFT code, with a search for lower electronic states (163 atoms): 22 s on one H200.", "ωB97M-V single point in our DFT code, with a search for lower electronic states (163 atoms): 58 s on one H200.", "rev-vdW-DF2 single points on 3 structures in our DFT code, with a search for lower electronic states (163 atoms): 297 s on 16 vCPUs (Intel Xeon).", "RPBE single points on 3 structures in our DFT code, with a search for lower electronic states (163 atoms): 204 s on 16 vCPUs (AMD EPYC).", "HSE06-D3(BJ) single points on 3 structures in our DFT code, with a search for lower electronic states (163 atoms): 60 s on one H200.", "ωB97M-V single points on 3 structures in our DFT code, with a search for lower electronic states (163 atoms): 194 s on one H200.", "r²SCAN+rVV10 force constants by finite differences in our DFT code, 4 runs (161 to 163 atoms): 690 to 1,129 s each on 16 vCPUs (AMD EPYC, Intel Xeon).", "r²SCAN+rVV10 force constants by finite differences in our DFT code (2 atoms): 27 s on 8 vCPUs (AMD EPYC).", "single points of a molecule or a capped cluster in HSE06-D3(BJ), ωB97M-V, r²SCAN+rVV10, in a triple-zeta basis, in our DFT code, 5 runs (2 to 20 atoms): 5 to 23 s each on 8 vCPUs (AMD EPYC).", "CCSD(T) of a molecule or a capped cluster in a triple-zeta basis, with MP2 in a quadruple-zeta one, in our DFT code, 4 runs (18 to 20 atoms): 63 to 108 s each on 16 vCPUs (AMD EPYC, Intel Xeon).", "CCSD(T) of a molecule or a capped cluster in a triple-zeta basis, with MP2 in a quadruple-zeta one, in our DFT code (2 atoms): 7 s on 8 vCPUs (AMD EPYC)."]}